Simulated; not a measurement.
{"step": "H2* → 2 H*", "covered_by": "H*, 24 in the cell, or 15.2 a nm²", "face": "MnP-type RhSi(011)", "about": "Part of a network of reactions for the thermal atomic layer deposition of RhSi on itself. The slab was cut from the crystal at rev-vdW-DF2's lattice (a = 5.570, b = 3.107, c = 6.393 Å), and is 7.0 Å thick, with its lowest 50% of atoms held and Si outermost. In rev-vdW-DF2 it had the lowest surface energy of 38 endings of 9 low-index faces that aren't polar, each in its smallest cell, at chemical potentials midway between those of the film's equilibria with its two neighbouring solids. In rev-vdW-DF2's tests of this slab with Cl, CO and an adatom, a finer k-mesh than the energies' moved an energy of adsorption by up to 0.02 eV (1.2%), and more held layers by 0.05 eV (3.8%), where the percentages are of those energies' mean size. The film is taken to be this form of the crystal, though it may grow in another, or be amorphous.", "method": "Plane-wave PAW DFT in our DFT code. rev-vdW-DF2 made the structures and vibrations, from starts that learned potentials proposed, and r²SCAN+rVV10, optB88-vdW and RPBE are single points on those structures. optB88-vdW is close kin to rev-vdW-DF2, so their agreement shows little. RPBE has no dispersion, so it binds large fragments too weakly, to the slab and to each other. A star marks what is adsorbed. Energies are electronic, with no zero-point energy unless they say so. PET-MAD ran with D3 dispersion. The slab is Rh48Si48, with its lowest 48 atoms held, in a cell of 1.58 nm² by 25 Å, with a dipole correction. Its k-mesh is 2×2 shifted for structures and 2×2 shifted for energies, which are extrapolated from a Gaussian smearing of 0.2 eV. Each energy had a search for lower electronic states. rev-vdW-DF2's also tested for a magnet, and the other methods have spin only where it found one. In a bond or a structure the slab's atoms are marked (s) and the layer's (l), and z is from the slab's highest atom under the layer alone. Atoms count as bonded within 1.22 times the sum of their covalent radii plus 0.1 Å, and hollows of different stacking aren't told apart. Wavenumbers are with the slab held still, so by the reduced mass the stretch of a bond to one of its atoms is too low, by up to about half where that atom is much the lighter. The layer is held still too, so the stretch of a heavy atom's bond to one of its light atoms can be several times too low. The layer's copies are spectators, and whatever the equation names is added to them. Every structure has that same count, which stay whole on the slab but are arranged anew, and its energy is taken against the layer alone, as its own search arranged it, which needn't be the lowest way. What is added can squeeze the spectators into the rest of a small cell, which can cost more than on a wide face at this coverage. Only a metal atom that is added, bare or in a complex, may bond to spectators, and not if one of its ligands is their like. Any other bond to one counts as another species, and so as another step. Whether such a layer would form, or last at a process's temperature, isn't tested here. Each reactant and product is at its lowest found, in a cell of its own with the whole layer. But H2* was sought by landing the free molecule, so a lower form may lie behind a barrier. A path may pass through such a form, and the values still count from the given one.", "the_layer_alone_in_rev-vdW-DF2": {"copies_by_their_bonds": {"H to 1 Rh": 16, "H to 1 Si": 8}}, "search": "The learned potential PET-MAD began 18 scans and 40 guesses with the bonds half made, tried tops in 112 further arrangements of the spectators, and refined the lowest. DFT tried 3 of its lowest paths, and a lower one may exist. Moves between sites, of the spectators too, are taken to be faster than the step.", "known_errors": ["Against 15 barriers of small molecules on Ru, Rh, Ir and NiAl, derived from measurements (three are those of functionals that match molecular beams, one of them RPBE), the mean absolute error was 0.41 eV (46% of the mean size) in rev-vdW-DF2, 0.50 (55%) in r²SCAN+rVV10, 0.35 (39%) in optB88-vdW and 0.16 (18%) in RPBE. On average rev-vdW-DF2 put the 7 from the gas 0.56 eV (77%) too low, the 5 splittings on the surface 0.29 eV (31%) too low and the 3 recombinations 0.28 eV (22%) too high. In rev-vdW-DF2, 29 differences between them of over 0.2 eV (0.87 on average) were 58% off, and 86% had the right sign. So rev-vdW-DF2 missed our pass mark (0.2 eV and 25%, with differences under 50% off and 85% right in sign). RPBE met it. Trends between faces are barely tested. No measured case had a halogen, a precursor or a large ligand, or was on Mo or a silicide.", "That check is of clean faces. Among spectators only two values were checked, water's binding among O on Ru and CO's barrier to burning among O on Rh (with 0.44 of a layer, against the measured 0.5), and the mean absolute error was 0.18 eV (20% of the mean size) in rev-vdW-DF2, 0.33 (37%) in r²SCAN+rVV10, 0.18 (21%) in optB88-vdW and 0.27 (30%) in RPBE. These are too few for a pass.", "A lower arrangement may exist. A fragment that is no step's reactant has seldom had such a start.", "Of 161 random states and tops on covered faces, a search twice as long from another seed found one lower by over 0.1 eV for 29 (18%), by 1.12 eV at most, and only a higher one for 25. It found one for 1 of the 2 that had none.", "In 14 random cases with no spin in the narrower cells, VASP's r²SCAN+rVV10 gave the saddles' heights over their two ends within 0.008 eV of this program's on average (1.0% of their mean size), and 0.04 eV at worst."], "outcome": "The top is a saddle that was converged on DFT's forces, with a negative curvature along its mode. DFT relaxations from its two sides gave the structures before and after it. Those could stop at 0.05 eV/Å, so either may be a shelf and no true minimum.", "top_above_the_reactants_eV": {"covered": {"rev-vdW-DF2": 0.32, "r²SCAN+rVV10": 0.22, "optB88-vdW": 0.45, "RPBE": 0.42, "range": "0.23 eV, 65% of their mean size (0.23 eV without RPBE)"}, "clean": {"rev-vdW-DF2": 0.21, "r²SCAN+rVV10": 0.15, "optB88-vdW": 0.32, "RPBE": 0.39}}, "top_above_the_free_molecule_eV": {"covered": {"rev-vdW-DF2": 0.26, "r²SCAN+rVV10": 0.17, "optB88-vdW": 0.37, "RPBE": 0.44, "range": "0.27 eV, 87% of their mean size (0.20 eV without RPBE)", "signs": "agree"}, "clean": {"rev-vdW-DF2": 0.16, "r²SCAN+rVV10": 0.09, "optB88-vdW": 0.25, "RPBE": 0.4}}, "top_above_the_products_eV": {"covered": {"rev-vdW-DF2": 0.12, "r²SCAN+rVV10": 0.14, "optB88-vdW": 0.13, "RPBE": 0.13, "range": "0.02 eV, 15% of their mean size (0.02 eV without RPBE)"}, "clean": {"rev-vdW-DF2": 0.73, "r²SCAN+rVV10": 0.84, "optB88-vdW": 0.88, "RPBE": 0.84}}, "reaction_energy_eV": {"covered": {"rev-vdW-DF2": 0.2, "r²SCAN+rVV10": 0.08, "optB88-vdW": 0.32, "RPBE": 0.29, "range": "0.24 eV, 108% of their mean size (0.24 eV without RPBE)", "signs": "agree"}, "clean": {"rev-vdW-DF2": -0.52, "r²SCAN+rVV10": -0.69, "optB88-vdW": -0.55, "RPBE": -0.46}}, "rise_of_the_top_from_the_clean_face_eV": {"rev-vdW-DF2": 0.1, "r²SCAN+rVV10": 0.08, "optB88-vdW": 0.12, "RPBE": 0.04, "range": "0.08 eV, of values near zero (0.04 eV without RPBE)", "signs": "agree"}, "rates": {"about": "By transition-state theory, at kT/h over the highest in free energy of the top and the two sides, with no tunnelling, diffusion or count of equivalent paths. Where two fragments meet, a constant is per site, and is to be multiplied by both coverages. The adsorbate's atoms vibrate harmonically on a rigid slab, with imaginary modes and those under 50 cm⁻¹ raised to that, which understates the entropy of what is loosely bound. They leave out the layer's own vibrations and the entropy of its arrangements.", "°C": [200, 300, 400], "forward": {"rev-vdW-DF2_zero_point_change_to_the_top_eV": 0.01, "rev-vdW-DF2_prefactor_over_the_top_at_300_°C_per_s": "4.2e+10", "log10_rate_constant_per_s": {"rev-vdW-DF2": [7.3, 7.7, 8.1], "r²SCAN+rVV10": [8.3, 8.6, 8.8], "optB88-vdW": [5.9, 6.6, 7.1], "RPBE": [6.2, 6.9, 7.3], "range": [2.4, 2.0, 1.7], "range_without_RPBE": [2.4, 2.0, 1.7]}}, "backward": {"rev-vdW-DF2_zero_point_change_to_the_top_eV": -0.06, "rev-vdW-DF2_prefactor_over_the_top_at_300_°C_per_s": "1.3e+13", "log10_rate_constant_per_s": {"rev-vdW-DF2": [12.4, 12.5, 12.7], "r²SCAN+rVV10": [12.1, 12.4, 12.5], "optB88-vdW": [12.3, 12.5, 12.6], "RPBE": [12.3, 12.5, 12.6], "range": [0.3, 0.1, 0.2], "range_without_RPBE": [0.3, 0.1, 0.2]}}, "from_the_gas": {"about": "Of an ideal gas that is trapped at every collision, and then either leaves or takes this step, on 15 sites a nm². It assumes a free way to where the path begins, which may be a ready hole in the layer, so the real chance may be orders of magnitude lower.", "collisions_per_site_and_s_at_10_Pa": [57000.0, 52000.0, 48000.0], "log10_chance_per_collision_if_the_way_in_is_free": {"rev-vdW-DF2": [-4.5, -4.0, -3.6], "r²SCAN+rVV10": [-3.6, -3.2, -2.9], "optB88-vdW": [-5.7, -4.9, -4.4], "RPBE": [-6.4, -5.6, -5.0], "range": [2.8, 2.4, 2.1], "range_without_RPBE": [2.1, 1.7, 1.5]}}}, "in_rev-vdW-DF2": {"apart": {"H2*": "it lies clear of the slab", "H*": "H to 1 Rh"}, "along_the_path": {"before": {"eV_against_the_top_on_the_structures_mesh": -0.36, "parting_H1–H2_Å": 0.82, "bonded": "H to 1 Rh (×2)"}, "top": {"eV_against_the_top_on_the_structures_mesh": 0.0, "parting_H1–H2_Å": 1.38, "bonded": "H to 1 Rh (×2)"}, "after": {"eV_against_the_top_on_the_structures_mesh": -0.14, "parting_H1–H2_Å": 2.05, "bonded": "H to 2 Rh; H to 1 Rh"}}, "at_the_top": {"bonds_to_the_slab_Å": {"H1–Rh(s)": [1.65], "H2–Rh(s)": [1.61]}, "bader_charge_e": -0.04, "bader_charges_e": {"H1": -0.01, "H2": -0.02}, "work_function_eV": {"the_layer_alone": 5.16, "with_it": 5.06}, "wavenumbers_cm-1": "751i 322 391 542 1766 1951", "to_the_nearest_spectators_Å": ["H1–H(l) 2.16", "H2–H(l) 2.37", "H2–H(l) 2.41"], "structure_Å": "H1 0.00 0.00 0.39; H2 0.74 1.10 0.78; Rh(s) 0.90 0.74 -0.78; H(l) -1.01 -1.90 0.58; H(l) -0.94 2.77 0.54; H(l) 2.82 2.06 1.51"}}, "doubts": ["The barrier to getting through the layer from the gas has no estimate here, and may be what limits this step."], "run_times": ["a search for a fragment's layers with the learned potential PET-MAD (134 atoms): 4,256 s on 16 vCPUs (AMD EPYC).", "anneals by molecular dynamics, and relaxations with a learned potential, and not DFT (120 atoms): 114 s on one shared H100.", "relaxations with a learned potential, and not DFT (120 atoms): 1 s on one shared H100.", "rev-vdW-DF2 relaxation of a slab in our DFT code, 4 runs (120 atoms): 76 to 136 s each on 16 vCPUs (AMD EPYC).", "rev-vdW-DF2 single point on a slab in our DFT code, with a search for lower electronic states, 4 runs (120 to 122 atoms): 27 to 575 s each on 16 vCPUs (AMD EPYC, Intel Xeon).", "a search for a fragment's poses with the learned potential PET-MAD (98 atoms): 205 s on 16 vCPUs (AMD EPYC).", "a search for a step's saddles with the learned potential PET-MAD, 2 runs (98 to 122 atoms): 1,794 to 2,337 s each on 16 vCPUs (AMD EPYC, Intel Xeon).", "a search for a fragment's poses among spectators with the learned potential PET-MAD (122 atoms): 336 s on 16 vCPUs (Intel Xeon).", "rev-vdW-DF2 search for a saddle and its ends in our DFT code, with the learned potential PET-MAD choosing the steps (122 atoms): 3,072 s on 16 vCPUs (Intel Xeon).", "r²SCAN+rVV10 single point on a slab in our DFT code, with a search for lower electronic states, 2 runs (120 to 122 atoms): 159 to 201 s each on 16 vCPUs (AMD EPYC, Intel Xeon).", "optB88-vdW single point on a slab in our DFT code, with a search for lower electronic states, 2 runs (120 to 122 atoms): 45 to 78 s each on 16 vCPUs (AMD EPYC, Intel Xeon).", "RPBE single point on a slab in our DFT code, with a search for lower electronic states, 2 runs (120 to 122 atoms): 27 to 65 s each on 16 vCPUs (AMD EPYC, Intel Xeon).", "rev-vdW-DF2 force constants of an adsorbate by finite differences in our DFT code (122 atoms): 526 s on 16 vCPUs (Intel Xeon)."]}